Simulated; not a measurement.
{"formula": "K2[B(OH)3](C2O4)", "space_group": "Pnma", "property": "refractive index and optical absorption", "method": {"name": "r²SCAN+rVV10 by independent particles, moved to HSE06's gap, without excitons, local fields, phonons or spin–orbit coupling", "program": "dft", "known_error": "In our tests on 54 crystals with direct gaps over 1.2 eV, it missed the refractive index measured below the gap by 3% on average, while Abbe numbers were about a quarter too high, and absorption near the edge was often only half the measured."}, "notes": ["Local fields, which are strong in a molecule or a molecular ion, would lower the index most along its bonds, and can halve the birefringence, though they hardly changed a carbonate's.", "The remaining notes are on the crystal's structure and ground state.", "The gap in r²SCAN+rVV10 is typically 20 to 30% too narrow, by our tests."], "values": {"refractive_index_at_long_wavelengths": 1.53, "electronic_permittivity": 2.34, "refractive_index_at_589_nm": 1.54, "refractive_index_at_589_nm_by_polarisation": {"along a": 1.62, "along b": 1.43, "along c": 1.56}, "birefringence_at_long_wavelengths": 0.183, "birefringence_at_589_nm": 0.194, "abbe_number": 64, "onset_of_direct_absorption_at_1_per_μm_eV": 6.48, "onset_above_band_gap_eV": 1.17, "onset_of_direct_absorption_at_10_per_μm_eV": 6.59, "direct_absorption_at_589_nm_per_μm": 0, "efficiency_of_an_ideal_solar_cell_0.5_μm_thick_by_direct_absorption_percent": 0.0}, "structure": {"cell": {"a": 13.176, "b": 6.8, "c": 7.829}, "sites": [["K", "8d", 0.1056, 0.0004, 0.1877], ["H", "4c", 0.2618, 0.25, 0.464], ["H", "4c", 0.2771, 0.25, 0.0287], ["H", "4c", 0.4622, 0.25, 0.0828], ["B", "4c", 0.3519, 0.25, 0.2611], ["C", "4c", 0.0898, 0.25, 0.6129], ["C", "4c", 0.1407, 0.25, 0.7946], ["O", "4c", 0.08, 0.25, 0.9177], ["O", "4c", 0.1438, 0.25, 0.4814], ["O", "4c", 0.2363, 0.25, 0.8017], ["O", "4c", 0.2692, 0.25, 0.1535], ["O", "4c", 0.3355, 0.25, 0.4334], ["O", "4c", 0.4505, 0.25, 0.2094], ["O", "4c", 0.494, 0.25, 0.8892]], "relaxed_in": "r²SCAN+rVV10", "starting_structure": "a measured one from the Crystallography Open Database"}, "ground_state": {"method": "r²SCAN+rVV10", "program": "dft", "energy_above_hull_meV_per_atom": 44, "magnetic_order": "none"}, "notes_on_the_results": {"notes": ["Every transition is moved up by 1.39 eV, which makes the least direct gap 5.38 eV, as in HSE06. The band gap in HSE06 is 5.31 eV, and without phonons nothing is absorbed between the two.", "The transition across r²SCAN+rVV10's least direct gap, at Γ, is forbidden or nearly so: its Kane energy 2|p|²/m is under 0.01 eV. The first transition at that point whose mean Kane energy is 1 eV or more lies 1.42 eV higher.", "Direct absorption that is under 1 per μm, but can still matter in a thick piece, begins at the least direct gap of 5.38 eV.", "Some polarisation reaches 1 per μm at 5.61 eV, and each has done so by 6.47 eV. But they don't all reach it at once until 7.20 eV. By axis, it is first reached at 6.46 eV along a, 5.61 eV along b and 6.45 eV along c.", "Up to 12 eV, the mean ε₂, smoothed by 0.1 eV, has 5 peaks, of which the lowest in energy and the most prominent are 2.7 at 7.0 eV, 1.5 at 9.7 eV, 2.5 at 10.3 eV and 1.8 at 11.2 eV.", "The onsets share the error of HSE06's gap. In our tests on crystals other than halides to which it gave 4 to 6 eV, HSE06 missed 14 measured band gaps by 0.4 eV on average, nearly always too narrow, and 28 edges of absorption by as much, either way."]}, "run_times": {"this_property": ["HSE06 single point with band energies (60 atoms, 8 k-points, bands at 4 k-points): 35 s on 16 vCPUs (AMD EPYC).", "r²SCAN+rVV10 single point with independent-particle optics (60 atoms, 24 k-points, 307 bands, k·p interpolation between the k-points): 68 s on 16 vCPUs (AMD EPYC).", "r²SCAN+rVV10 single point with independent-particle optics (60 atoms, 24 k-points, 1 k-point for the optics, 96 empty bands): 36 s on 16 vCPUs (AMD EPYC).", "Together these used 37 vCPU-minutes."]}}